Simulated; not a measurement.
{"formula": "KNaSmTaO5", "space_group": "P4/nmm", "property": "phonon spectrum", "method": {"name": "harmonic phonons by finite displacements in r²SCAN", "program": "Our DFT code for the forces and phonopy 4.13 for the interpolation, with our own scripts for the force constants and sums", "known_error": "In our tests of r²SCAN on insulators without moments, the highest optical frequency at Γ, without any longitudinal shift, was typically 1.3% from the measured one (91 crystals) and the entropy at 298 K 1.2% (62), with nine in ten within about 6 and 4%, but one soft polar mode was 30% too low."}, "notes": ["The force constants are from frozen waves at 8 distinct wavevectors, on a superlattice that is at least 16 Å across.", "The LO–TO splitting is from Born charges and ε∞ found by perturbation theory in our DFT code with r²SCAN.", "The optical frequencies at Γ are without the shift of the longitudinal modes.", "The sums over the modes are given whether or not the crystal survives to each temperature, and leave out anharmonicity and thermal expansion.", "The sums also lack the part of the 4f electrons that are held in the core.", "An instability between the calculated wavevectors could be missed, as could a weak one to a uniform strain.", "The Debye temperature is that of a Debye spectrum with the same mean frequency, and can lie far from the usual one, which rests on the sound waves.", "The dispersion's lines are in the reciprocal axes of the conventional cell, and run from Γ up to the wave that doubles the primitive cell. A point with * is interpolated, which is least sure for the lowest branches, and can make a real mode imaginary. At ζ = 0 the longitudinal modes have their shift for that direction.", "Our tests of these vibrations against measurement had no crystal with a partly filled 4f shell in the core.", "The values leave out spin–orbit coupling.", "The remaining notes are on the crystal's structure and ground state.", "Sm is calculated as trivalent, with its 4f electrons held in the core, so their moment and levels are left out. Its PAW file is pslibrary's, regenerated with an added f projector that was set by agreement with VASP.", "Sm's empty 4f level may really lie below the conduction band, and narrow the gap.", "The gap in r²SCAN is usually too narrow, unless a real 4f level lies inside it.", "The ground state's values with spin–orbit coupling are our DFT code's without it, plus the changes that VASP finds in r²SCAN, since our DFT code can't add it with our PAW files that hold 4f electrons in the core."], "values": {"has_imaginary_modes": false, "highest_frequency_cm-1": 846, "optical_frequencies_at_gamma_cm-1": [69, 79, 82, 82, 105, 105, 114, 127, 127, 129, 143, 143, 144, 144, 148, 161, 175, 175, 184, 200, 200, 236, 236, 242, 252, 252, 273, 273, 281, 290, 290, 338, 338, 359, 359, 380, 380, 386, 442, 486, 537, 556, 572, 597, 597, 605, 605, 728, 745, 817, 821], "highest_longitudinal_frequency_at_gamma_cm-1": 846, "frequencies_at_zone_boundary_cm-1": {"M": [26, 26, 87, 87, 103, 103, 107, 107, 111, 111, 124, 124, 130, 130, 137, 137, 166, 166, 171, 171, 211, 211, 240, 240, 249, 249, 269, 269, 278, 278, 280, 280, 281, 281, 371, 371, 384, 384, 394, 394, 470, 470, 478, 478, 581, 581, 631, 631, 634, 634, 710, 710, 815, 815], "Z": [38, 38, 63, 63, 69, 76, 101, 102, 102, 110, 118, 118, 129, 144, 144, 145, 145, 150, 163, 166, 166, 189, 213, 213, 236, 241, 245, 259, 259, 261, 261, 280, 303, 303, 344, 344, 348, 348, 379, 379, 443, 448, 487, 537, 555, 572, 597, 597, 605, 605, 747, 766, 819, 846], "A": [56, 56, 61, 61, 106, 106, 108, 108, 110, 110, 120, 120, 134, 134, 136, 136, 154, 154, 171, 171, 226, 226, 229, 229, 251, 251, 255, 255, 269, 269, 292, 292, 307, 307, 369, 369, 376, 376, 398, 398, 470, 470, 476, 476, 582, 582, 629, 629, 631, 631, 710, 710, 816, 816], "R": [57, 57, 68, 68, 83, 83, 96, 96, 110, 110, 122, 122, 143, 143, 148, 148, 166, 166, 176, 176, 207, 207, 208, 208, 243, 243, 251, 251, 254, 254, 270, 270, 337, 337, 345, 345, 350, 350, 393, 393, 444, 444, 518, 518, 559, 559, 591, 591, 655, 655, 730, 730, 821, 821], "X": [62, 62, 63, 63, 71, 71, 110, 110, 120, 120, 127, 127, 138, 138, 142, 142, 165, 165, 183, 183, 202, 202, 221, 221, 244, 244, 244, 244, 259, 259, 267, 267, 317, 317, 340, 340, 351, 351, 402, 402, 444, 444, 517, 517, 559, 559, 591, 591, 674, 674, 723, 723, 817, 817]}, "dispersion_cm-1": {"(ζ, 0, 0)": {"ζ = 0": [0, 0, 0, 69, 79, 82, 82, 105, 105, 114, 127, 127, 129, 143, 143, 144, 148, 161, 163, 175, 184, 185, 200, 200, 235, 236, 242, 252, 256, 273, 273, 281, 290, 293, 338, 359, 359, 380, 380, 386, 442, 455, 486, 537, 556, 572, 597, 605, 605, 690, 728, 745, 817, 821], "ζ = 1/4*": [35, 36, 65, 67, 76, 80, 102, 104, 109, 110, 126, 126, 135, 138, 146, 149, 165, 168, 174, 176, 183, 199, 207, 208, 236, 242, 242, 244, 252, 269, 274, 274, 302, 312, 342, 343, 356, 368, 374, 419, 427, 456, 495, 542, 543, 576, 587, 600, 633, 690, 725, 735, 816, 820], "ζ = 1/2": [62, 62, 63, 63, 71, 71, 110, 110, 120, 120, 127, 127, 138, 138, 142, 142, 165, 165, 183, 183, 202, 202, 221, 221, 244, 244, 244, 244, 259, 259, 267, 267, 317, 317, 340, 340, 351, 351, 402, 402, 444, 444, 517, 517, 559, 559, 591, 591, 674, 674, 723, 723, 817, 817]}, "(ζ, ζ, 0)": {"ζ = 0": [0, 0, 0, 69, 79, 82, 82, 105, 105, 114, 127, 127, 129, 143, 143, 144, 148, 161, 163, 175, 184, 185, 200, 200, 235, 236, 242, 252, 256, 273, 273, 281, 290, 293, 338, 359, 359, 380, 380, 386, 442, 455, 486, 537, 556, 572, 597, 605, 605, 690, 728, 745, 817, 821], "ζ = 1/4": [44, 57, 59, 72, 92, 95, 98, 101, 108, 112, 120, 128, 132, 138, 140, 147, 160, 173, 174, 193, 202, 205, 221, 222, 229, 238, 243, 252, 255, 266, 274, 284, 285, 313, 334, 359, 361, 378, 403, 411, 421, 470, 480, 527, 553, 586, 589, 620, 627, 678, 721, 727, 816, 818], "ζ = 1/2": [26, 26, 87, 87, 103, 103, 107, 107, 111, 111, 124, 124, 130, 130, 137, 137, 166, 166, 171, 171, 211, 211, 240, 240, 249, 249, 269, 269, 278, 278, 280, 280, 281, 281, 371, 371, 384, 384, 394, 394, 470, 470, 478, 478, 581, 581, 631, 631, 634, 634, 710, 710, 815, 815]}, "(0, 0, ζ)": {"ζ = 0": [0, 0, 0, 69, 82, 82, 105, 105, 114, 116, 127, 127, 129, 143, 143, 144, 144, 148, 161, 175, 175, 194, 200, 200, 235, 236, 252, 252, 252, 273, 273, 281, 290, 290, 338, 338, 359, 359, 380, 380, 442, 448, 486, 537, 556, 572, 597, 597, 605, 605, 745, 770, 817, 846], "ζ = 1/4*": [23, 23, 44, 72, 74, 74, 105, 105, 111, 112, 121, 121, 129, 143, 143, 145, 145, 150, 162, 169, 169, 191, 208, 208, 236, 238, 249, 254, 254, 267, 267, 281, 297, 297, 340, 340, 355, 355, 379, 379, 443, 448, 487, 537, 556, 572, 597, 597, 605, 605, 746, 768, 818, 846], "ζ = 1/2": [38, 38, 63, 63, 69, 76, 101, 102, 102, 110, 118, 118, 129, 144, 144, 145, 145, 150, 163, 166, 166, 189, 213, 213, 236, 241, 245, 259, 259, 261, 261, 280, 303, 303, 344, 344, 348, 348, 379, 379, 443, 448, 487, 537, 555, 572, 597, 597, 605, 605, 747, 766, 819, 846]}}, "density_of_states": {"bin_width_cm-1": 50, "percent_of_modes": [2, 10, 18, 9, 12, 10, 5, 8, 4, 3, 3, 5, 4, 1, 3, 0, 4]}, "mean_frequency_cm-1": 309, "mean_frequency_by_element_cm-1": {"K": 108, "Na": 239, "Sm": 131, "Ta": 192, "O": 422}, "debye_temperature_of_the_mean_frequency_K": 593, "widest_gap_cm-1": 45, "branch_groups": [{"branches": 50, "range_cm-1": [0, 690], "kinetic_energy_percent": {"O": 52, "K": 12, "Na": 12, "Sm": 12, "Ta": 12}}, {"branches": 2, "range_cm-1": [710, 770], "kinetic_energy_percent": {"O": 92}}, {"branches": 2, "range_cm-1": [815, 846], "kinetic_energy_percent": {"O": 97}}], "zero_point_energy_meV_per_atom": 57.5, "vibrational_free_energy_meV_per_atom": {"50 K": 57, "100 K": 55, "200 K": 42, "298 K": 21, "600 K": -81, "1000 K": -272}, "vibrational_entropy_J_per_K_mol_atoms": {"50 K": 2.3, "100 K": 7.3, "200 K": 16.7, "298 K": 24.1, "600 K": 39.5, "1000 K": 51.8}, "isochoric_heat_capacity_J_per_K_mol_atoms": {"50 K": 4.5, "100 K": 10.3, "200 K": 16.9, "298 K": 20.1, "600 K": 23.4, "1000 K": 24.4}, "isochoric_specific_heat_at_298_K_J_per_g_K": 0.383, "mean_on_site_force_constant_N_per_m": {"K": 32, "Na": 81, "Sm": 190, "Ta": 699, "O": 207}, "rms_displacement_along_one_axis_at_298_K_Å": {"K": 0.159, "Na": 0.092, "Sm": 0.074, "Ta": 0.068, "O": 0.098}, "rms_displacement_along_one_axis_at_0_K_Å": {"K": 0.068, "Na": 0.058, "Sm": 0.032, "Ta": 0.029, "O": 0.059}, "rms_displacement_by_axis_at_298_K_Å": {"K": {"c": 0.212, "perpendicular to c": 0.123}, "Na": {"c": 0.093, "perpendicular to c": 0.092}, "Sm": {"c": 0.084, "perpendicular to c": 0.069}, "Ta": {"c": 0.066, "perpendicular to c": 0.068}, "O": {"c": 0.111, "perpendicular to c": 0.091}}}, "structure": {"origin_choice": 2, "cell": {"a": 5.691, "c": 8.226}, "sites": [["K", "2a", 0.75, 0.25, 0], ["Na", "2c", 0.25, 0.25, 0.2411], ["Sm", "2b", 0.75, 0.25, 0.5], ["Ta", "2c", 0.25, 0.25, 0.7407], ["O", "2c", 0.25, 0.25, 0.9649], ["O", "8j", 0.0187, 0.0187, 0.6693]], "relaxed_in": "r²SCAN", "starting_structure": "a calculated one from the Materials Project"}, "ground_state": {"method": "r²SCAN", "program": "our DFT code", "energy_above_hull_meV_per_atom": 0, "magnetic_order_without_4f_moments": "none"}, "notes_on_the_results": {"notes": ["The zone's boundary is listed only where a wave doubles the cell. The softest mode there has 57% of its kinetic energy on K, 21% on O and 12% on Ta, and moves the atoms mostly along c. K moves furthest."]}, "run_times": {"this_property": ["Our DFT code, r²SCAN single point, 15 runs (18 atoms, 32 k-points): 14 to 22 s each on 4 vCPUs (AMD EPYC), summing to 4.6 min.", "Our DFT code, r²SCAN single point, 49 runs: from 9 s (36 atoms, 16 k-points) to 30 s (72 atoms, 8 k-points) on 16 vCPUs (AMD EPYC), summing to 15 min.", "Our DFT code, r²SCAN DFPT permittivity and Born charges with their ground state (18 atoms, 36 k-points): 72 s on 16 vCPUs (AMD EPYC).", "phonopy, phonon spectrum and thermal properties from given force constants (18 atoms): 3 s on 4 vCPUs (AMD EPYC).", "phonopy, phonon density of states from given force constants (18 atoms): 2 s on 4 vCPUs (AMD EPYC).", "phonopy, phonon dispersion from given force constants (18 atoms): 2 s on 4 vCPUs (AMD EPYC).", "Together these used 4.6 vCPU-hours."]}}